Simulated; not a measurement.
{"formula": "C10H8CuN10", "space_group": "P2_1/c", "property": "effective masses", "method": {"name": "r²SCAN+rVV10 without spin–orbit coupling or phonons, as the bare bands' conductivity masses, averaged over each edge's carriers at 300 K", "program": "The DFT code and BoltzTraP2 26.3.1"}, "notes": ["The layers lie in the bc plane.", "A carrier's mass is the harmonic mean over directions.", "The distance to the next band is the least at one k-point, among the states within 0.1 eV of the edge.", "A density-of-states mass is that of one band with both spins which would hold as many carriers.", "The moments are held in their order, which a real crystal may have lost at 300 K. Another order, even of nearly the same energy, can halve or double a heavy mass.", "Values are capped at 50 mₑ. A heavier mass is only rough, and the interpolation's noise can make it far too light.", "Coordinates of k are in the reciprocal axes of the conventional cell.", "The remaining notes are on the crystal's structure and ground state.", "Without a U, the gap in r²SCAN+rVV10 of a compound with moments on an open d shell can be several times too narrow.", "r²SCAN+rVV10 can choose the wrong magnetic order, or give one to a crystal that really has none."], "caution": "Some of these results are doubtful; see the notes after them.", "values": {"electron_mass_mₑ": 21, "electron_masses_by_direction_mₑ": {"at 4° from c": 8.6, "at 4° from the normal to the bc plane": "over 50", "along b": "over 50"}, "electron_mass_within_layers_mₑ": 17, "electron_density_of_states_mass_mₑ": 12, "effective_density_of_conduction_states_at_300_K_per_cm3": 1e+21, "conduction_bottom_at": "zone-boundary point k = (0, 0, 0.5)", "distance_to_the_next_conduction_band_of_its_spin_eV": 0.0, "distance_to_the_conduction_bottom_of_the_other_spin_eV": 2.93, "hole_mass_mₑ": 6.8, "hole_masses_by_direction_mₑ": {"at 15° from [10−1]": 3.4, "at 7° from [101]": 8.1, "along b": 33}, "hole_mass_within_layers_mₑ": 6.8, "hole_density_of_states_mass_mₑ": 4.9, "effective_density_of_valence_states_at_300_K_per_cm3": 2.7e+20, "valence_top_at": "zone-boundary point k = (0.5, 0, 0)", "distance_to_the_next_valence_band_of_its_spin_eV": 0.0, "distance_to_the_valence_top_of_the_other_spin_eV": 0.09}, "structure": {"cell": {"a": 10.064, "b": 7.554, "c": 8.908, "beta": 110.32}, "sites": [["Cu", "2a", 0, 0, 0], ["C", "4e", 0.0429, 0.1088, 0.6922], ["C", "4e", 0.2049, 0.1483, 0.5696], ["C", "4e", 0.268, 0.6439, 0.4615], ["C", "4e", 0.2987, 0.5464, 0.7005], ["C", "4e", 0.4081, 0.6656, 0.55], ["N", "4e", -0.0084, 0.0475, 0.7797], ["N", "4e", 0.0851, 0.1841, 0.5874], ["N", "4e", 0.2007, 0.5701, 0.5572], ["N", "4e", 0.3103, 0.1301, 0.5436], ["N", "4e", 0.4249, 0.6026, 0.6998], ["H", "4e", 0.2112, 0.6781, 0.3385], ["H", "4e", 0.2818, 0.0092, 0.3041], ["H", "4e", 0.4819, 0.1022, 0.7039], ["H", "4e", 0.4956, 0.7811, 0.021]], "relaxed_in": "r²SCAN+rVV10", "starting_structure": "a measured one from the Crystallography Open Database"}, "ground_state": {"method": "r²SCAN+rVV10", "program": "dft", "energy_above_hull_meV_per_atom": 262, "magnetic_order": "ferromagnetic", "kind_of_order_is_decided_in_this_method": false}, "notes_on_the_results": {"notes": ["Electrons, whose edge lies at the zone-boundary point k = (0, 0, 0.5): 8.58 mₑ at 4° from c, 50 at 4° from the normal to the bc plane and 290 along b, with a harmonic mean of 21.5. Within the layers the mass runs from 8.62 mₑ along c to 290 along b, with a harmonic mean of 16.7, or 14.7 with the heavier counted as 50. Their density-of-states mass, that of one band with both spins which would hold as many carriers as all their valleys do, is 11.9 mₑ. Two bands of one spin meet at the edge, to within 5 meV. The other spin's edge lies about 2.93 eV higher.", "The gap of these bands, 1.81 eV, is well under HSE06's, 3.58, but HSE06 can overstate the gaps of such compounds, so either may be the nearer.", "The remaining notes are on the crystal's structure and ground state.", "Its cell's a ends 9% longer than in the measured structure from which it began, which is beyond the usual error.", "The magnetic order is undecided, since the lowest states are too close to rank with confidence."], "on_the_method": {"known_error": "We have no test on magnets or on bands as narrow as its electrons' and holes', whose masses depend strongly on the functional, and whose real carriers often hop as small polarons."}}, "run_times": {"this_property": ["r²SCAN+rVV10 single point with band energies, 5 runs (58 atoms, 72 k-points, spin-polarised): from 36 s (bands at 1 k-point) to 4.5 min (bands at 320 k-points) on 16 vCPUs, summing to 10 min.", "BoltzTraP2, band interpolation and Boltzmann transport (58 atoms, 14 bands, 217 irreducible k-points): 4 s on 4 vCPUs (Intel Xeon).", "Together these used 2.8 vCPU-hours."]}}